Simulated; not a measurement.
{"formula": "Ta4MoSe9S", "space_group": "R3m", "property": "magnetic ground state among collinear orders", "method": {"name": "r²SCAN+rVV10", "program": "dft", "known_error": "On metals with no moment on V to Ni or in an f shell in our tests, it told rightly whether a magnet has a net moment or is an antiferromagnet in 4 of 7, gave moments to 7 of 18 that have no magnetic order, and made weak magnets' moments several times too large. Its competing phases and elements may have used any of our builds. Put on one zero, their energies agreed within 0.13 meV per atom in nine of ten, but about one magnetic run in fifty ended in another state."}, "notes": ["The moments are spins alone, and a site's is that within a sphere whose radius is about 0.4 of its atom's shortest bond.", "A label such as Ta1 counts that element's sites, in the structure's order.", "The values with spin–orbit coupling rest on a further run, with no atom moved and the spins started along c. All the others leave it out.", "The magnetic orders were compared without spin–orbit coupling, which is strong on Ta, and can change which is lowest."], "caution": "Some of these results are doubtful; see the notes after them.", "values": {"magnetic_order": "ferromagnetic", "kind_of_order_is_decided_in_this_method": false, "net_moment_μB_per_formula_unit": 2.82, "magnetisation_T": 0.1, "site_moments_μB": {"Ta1": 0.35, "Ta2": 0.34, "Ta3": 0.38, "Ta4": 0.31}, "spin_polarisation_at_fermi_level_percent": -39, "with_spin_orbit": {"sizes_of_spin_moments_μB": {"Ta": {"from": 0.22, "to": 0.35}}, "net_spin_moment_μB_per_formula_unit": 2.37}, "without_it_on_the_same_k_points": {"sizes_of_spin_moments_μB": {"Ta": 0.35}, "net_spin_moment_μB_per_formula_unit": 2.85}, "list_of_orders": [{"order": "spins opposed in none of the Ta3–Ta4 pairs at 6.57 Å, none of the Ta2–Ta4 pairs at 6.86 Å and all of the Ta1–Ta2 pairs at 13.03 Å", "energy_meV_per_magnetic_atom": 0.0}, {"order": "parallel spins", "energy_meV_per_magnetic_atom": 0}, {"order": "spins opposed in none of the Ta3–Ta4 pairs at 6.57 Å, all of the Ta2–Ta4 pairs at 6.86 Å and none of the Ta1–Ta2 pairs at 13.03 Å", "energy_meV_per_magnetic_atom": 0.3}]}, "structure": {"cell": {"a": 3.414, "c": 96.698}, "sites": [["Ta", "3a", 0, 0, 0], ["Ta", "3a", 0, 0, 0.2002], ["Ta", "3a", 0, 0, 0.4007], ["Ta", "3a", 0, 0, 0.7989], ["Mo", "3a", 0, 0, 0.6], ["Se", "3a", 0, 0, 0.1498], ["Se", "3a", 0, 0, 0.316], ["Se", "3a", 0, 0, 0.3507], ["Se", "3a", 0, 0, 0.5162], ["Se", "3a", 0, 0, 0.5509], ["Se", "3a", 0, 0, 0.7167], ["Se", "3a", 0, 0, 0.7514], ["Se", "3a", 0, 0, 0.9166], ["Se", "3a", 0, 0, 0.9501], ["S", "3a", 0, 0, 0.1167]], "relaxed_in": "r²SCAN+rVV10", "starting_structure": "a calculated one, made by putting other elements into a structure from the Materials Project or the Crystallography Open Database and relaxing it with the learned potential PET-OMat"}, "ground_state": {"method": "r²SCAN+rVV10", "program": "dft", "energy_above_hull_meV_per_atom": 12}, "notes_on_the_results": {"notes": ["By their coarse meshes of k-points, the list's energies can be several meV off.", "The polarisation is averaged over about 0.1 eV, and is negative since it favours the minority spin.", "The magnetic order is undecided, since the lowest states are too close to rank with confidence. One of them has opposed spins and no net moment, and the values are for another. DFT often gives a metal weak moments that the real one lacks, so this one's may not be real.", "This is the lowest state found from 39 collinear starts. The list's distances and energies, per Ta, are from rougher runs with fewer k-points, on the structure relaxed from parallel spins. With the two compared states relaxed and with the full k-points, the best other state lies within 0.1 meV per Ta of it. The list leaves out further states, from +0.3 up."]}}